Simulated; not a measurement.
{"formula": "Pb4Zr3TiO12", "space_group": "Pm", "property": "Raman spectrum", "method": {"name": "harmonic modes at Γ, from force constants, Born charges and Raman tensors by perturbation theory in r²SCAN, with Placzek's formula for a powder's areas at 532 nm and 300 K, off resonance", "program": "The DFT code, with our own scripts for the modes, their symmetries and their areas", "known_error": "In our tests on 40 insulators, half of 110 measured Raman lines were met within 1.4%, and nine in ten within 7%; the line of largest area was the one that is measured strongest in 8 of 10 crystals (whose spectra we took from memory), and no efficiency was set against a measured one."}, "notes": ["Strongest means of largest area. Widths aren't calculated, and a narrow line may stand taller.", "Only a few kinds of bond are examined in naming a mode's motion, so it may also stretch others.", "Polar modes are given at their transverse frequencies, with only the Raman area that is scattered within about 15 cm⁻¹ of those. Their longitudinal and oblique waves scatter at other frequencies, and are left out of the lines, the total and the shares.", "Wavevectors q are in the reciprocal axes of the conventional cell.", "The vibrations are calculated without spin–orbit coupling, which can shift them with such heavy atoms.", "The remaining notes are on the crystal's structure and ground state.", "In a wide-gap oxide of Ti, V, Nb, Ta, Mo or W, the gap in r²SCAN is typically 0 to 15% below the measured edge of absorption, by our tests.", "With spin–orbit coupling a gap in r²SCAN is usually too narrow, so it needn't be nearer the real one than the gap without."], "caution": "Some of these results are doubtful; see the notes after them.", "structure": {"cell": {"a": 4.212, "b": 11.591, "c": 5.823, "beta": 91.01}, "sites": [["Pb", "1a", 0, 0, 0], ["Pb", "1b", -0.0028, 0.5, -0.0048], ["Pb", "2c", 0.9923, 0.2619, 0.4875], ["Zr", "1a", 0.5539, 0, 0.4537], ["Zr", "2c", 0.552, 0.2543, 0.9497], ["Ti", "1b", 0.532, 0.5, 0.451], ["O", "1a", 0.0767, 0, 0.4091], ["O", "1b", 0.1089, 0.5, 0.4264], ["O", "2c", 0.0753, 0.2604, 0.916], ["O", "2c", 0.6038, 0.1205, 0.1707], ["O", "2c", 0.6057, 0.3793, 0.6688], ["O", "2c", 0.6053, 0.1352, 0.6739], ["O", "2c", 0.6121, 0.3836, 0.1927]], "relaxed_in": "r²SCAN", "starting_structure": "a calculated one from the Materials Project"}, "values": {"lines_allowed_by_symmetry": 57, "strongest_line_cm-1": 146, "strongest_line_percent_of_area": 16, "strongest_line_efficiency_1e-9_per_cm_per_sr": 300, "total_efficiency_1e-9_per_cm_per_sr": 1900, "lines": [{"frequency_cm-1": 28, "symmetry": "A″", "area_percent_of_strongest": null, "kinetic_energy_and_motion": "Pb 89%"}, {"frequency_cm-1": 37, "symmetry": "A′", "area_percent_of_strongest": null, "kinetic_energy_and_motion": "Pb 93%"}, {"frequency_cm-1": 38, "symmetry": "A″", "area_percent_of_strongest": null, "kinetic_energy_and_motion": "Pb 94%"}, {"frequency_cm-1": 53, "symmetry": "A′", "area_percent_of_strongest": 2, "kinetic_energy_and_motion": "Pb 97%"}, {"frequency_cm-1": 63, "symmetry": "A″", "area_percent_of_strongest": 9, "kinetic_energy_and_motion": "Pb 77%"}, {"frequency_cm-1": 64, "symmetry": "A′", "area_percent_of_strongest": 6, "kinetic_energy_and_motion": "Pb 80%"}, {"frequency_cm-1": 67, "symmetry": "A′", "area_percent_of_strongest": 5, "kinetic_energy_and_motion": "Pb 94%"}, {"frequency_cm-1": 70, "symmetry": "A″", "area_percent_of_strongest": 10, "kinetic_energy_and_motion": "O 49%, Pb 48%"}, {"frequency_cm-1": 73, "symmetry": "A″", "area_percent_of_strongest": 16, "kinetic_energy_and_motion": "O 53%, Pb 40%"}, {"frequency_cm-1": 81, "symmetry": "A′", "area_percent_of_strongest": 17, "kinetic_energy_and_motion": "Pb 54%, O 32%"}, {"frequency_cm-1": 83, "symmetry": "A′", "area_percent_of_strongest": 7, "kinetic_energy_and_motion": "Pb 87%"}, {"frequency_cm-1": 85, "symmetry": "A″", "area_percent_of_strongest": 24, "kinetic_energy_and_motion": "Pb 54%, O 32%"}, {"frequency_cm-1": 122, "symmetry": "A″", "area_percent_of_strongest": "<1", "kinetic_energy_and_motion": "O 54%, Zr 45%"}, {"frequency_cm-1": 126, "symmetry": "A′", "area_percent_of_strongest": 7, "kinetic_energy_and_motion": "Zr 46%, O 42%"}, {"frequency_cm-1": 143, "symmetry": "A″", "area_percent_of_strongest": 2, "kinetic_energy_and_motion": "Zr 52%, O 34%"}, {"frequency_cm-1": 146, "symmetry": "A′", "area_percent_of_strongest": 100, "kinetic_energy_and_motion": "Zr 46%, Pb 33%, O 17%"}, {"frequency_cm-1": 154, "symmetry": "A′", "area_percent_of_strongest": 4, "kinetic_energy_and_motion": "O 47%, Zr 42%"}, {"frequency_cm-1": 167, "symmetry": "A′", "area_percent_of_strongest": 17, "kinetic_energy_and_motion": "Zr 51%, O 32%"}, {"frequency_cm-1": 186, "symmetry": "A″", "area_percent_of_strongest": 2, "kinetic_energy_and_motion": "O 81%"}, {"frequency_cm-1": 196, "symmetry": "A′", "area_percent_of_strongest": 6, "kinetic_energy_and_motion": "O 42%, Zr 40%"}, {"frequency_cm-1": 198, "symmetry": "A″", "area_percent_of_strongest": 4, "kinetic_energy_and_motion": "O 72%, Zr 27%"}, {"frequency_cm-1": 210, "symmetry": "A″", "area_percent_of_strongest": 11, "kinetic_energy_and_motion": "O 56%, Zr 36%"}, {"frequency_cm-1": 215, "symmetry": "A″", "area_percent_of_strongest": 10, "kinetic_energy_and_motion": "O 64%, Zr 17%, Ti 16%"}, {"frequency_cm-1": 217, "symmetry": "A′", "area_percent_of_strongest": 13, "kinetic_energy_and_motion": "O 47%, Zr 44%"}, {"frequency_cm-1": 227, "symmetry": "A″", "area_percent_of_strongest": 10, "kinetic_energy_and_motion": "O 68%, Zr 29%"}, {"frequency_cm-1": 234, "symmetry": "A′", "area_percent_of_strongest": 12, "kinetic_energy_and_motion": "O 76%"}, {"frequency_cm-1": 243, "symmetry": "A′", "area_percent_of_strongest": 15, "kinetic_energy_and_motion": "O 81%"}, {"frequency_cm-1": 250, "symmetry": "A″", "area_percent_of_strongest": 6, "kinetic_energy_and_motion": "O 92%"}, {"frequency_cm-1": 257, "symmetry": "A′", "area_percent_of_strongest": 33, "kinetic_energy_and_motion": "O 64%, Zr 29%"}, {"frequency_cm-1": 260, "symmetry": "A′", "area_percent_of_strongest": 15, "kinetic_energy_and_motion": "O 87%"}, {"frequency_cm-1": 261, "symmetry": "A″", "area_percent_of_strongest": 5, "kinetic_energy_and_motion": "O 77%, Zr 19%"}, {"frequency_cm-1": 273, "symmetry": "A′", "area_percent_of_strongest": 16, "kinetic_energy_and_motion": "O 95%; turns TiO₅ groups"}, {"frequency_cm-1": 273, "symmetry": "A″", "area_percent_of_strongest": 7, "kinetic_energy_and_motion": "O 67%, Zr 27%"}, {"frequency_cm-1": 279, "symmetry": "A′", "area_percent_of_strongest": 10, "kinetic_energy_and_motion": "O 82%"}, {"frequency_cm-1": 286, "symmetry": "A″", "area_percent_of_strongest": 2, "kinetic_energy_and_motion": "O 84%"}, {"frequency_cm-1": 290, "symmetry": "A′", "area_percent_of_strongest": 10, "kinetic_energy_and_motion": "O 88%"}, {"frequency_cm-1": 293, "symmetry": "A″", "area_percent_of_strongest": 15, "kinetic_energy_and_motion": "O 90%"}, {"frequency_cm-1": 306, "symmetry": "A″", "area_percent_of_strongest": 9, "kinetic_energy_and_motion": "O 81%, Zr 18%"}, {"frequency_cm-1": 309, "symmetry": "A′", "area_percent_of_strongest": 5, "kinetic_energy_and_motion": "O 64%, Zr 29%"}, {"frequency_cm-1": 340, "symmetry": "A′", "area_percent_of_strongest": 8, "kinetic_energy_and_motion": "O 56%, Ti 35%; bends TiO₅ groups"}, {"frequency_cm-1": 342, "symmetry": "A″", "area_percent_of_strongest": 10, "kinetic_energy_and_motion": "O 55%, Ti 26%, Zr 15%"}, {"frequency_cm-1": 374, "symmetry": "A′", "area_percent_of_strongest": 11, "kinetic_energy_and_motion": "Ti 49%, O 41%; bends TiO₅ groups"}, {"frequency_cm-1": 401, "symmetry": "A′", "area_percent_of_strongest": 3, "kinetic_energy_and_motion": "O 92%"}, {"frequency_cm-1": 410, "symmetry": "A″", "area_percent_of_strongest": 2, "kinetic_energy_and_motion": "O 87%"}, {"frequency_cm-1": 438, "symmetry": "A′", "area_percent_of_strongest": "<1", "kinetic_energy_and_motion": "O 99%; bends TiO₅ groups"}, {"frequency_cm-1": 497, "symmetry": "A″", "area_percent_of_strongest": 18, "kinetic_energy_and_motion": "O 97%; stretches Zr–O"}, {"frequency_cm-1": 498, "symmetry": "A′", "area_percent_of_strongest": 9, "kinetic_energy_and_motion": "O 96%; stretches Zr–O"}, {"frequency_cm-1": 501, "symmetry": "A′", "area_percent_of_strongest": 2, "kinetic_energy_and_motion": "O 96%; stretches Zr–O"}, {"frequency_cm-1": 502, "symmetry": "A″", "area_percent_of_strongest": 2, "kinetic_energy_and_motion": "O 92%; stretches Zr–O"}, {"frequency_cm-1": 526, "symmetry": "A′", "area_percent_of_strongest": 18, "kinetic_energy_and_motion": "O 94%; stretches Zr–O"}, {"frequency_cm-1": 531, "symmetry": "A″", "area_percent_of_strongest": 9, "kinetic_energy_and_motion": "O 91%; stretches Ti–O antisymmetrically"}, {"frequency_cm-1": 566, "symmetry": "A″", "area_percent_of_strongest": 3, "kinetic_energy_and_motion": "O 95%; stretches Zr–O"}, {"frequency_cm-1": 567, "symmetry": "A′", "area_percent_of_strongest": 17, "kinetic_energy_and_motion": "O 97%; stretches Zr–O"}, {"frequency_cm-1": 623, "symmetry": "A′", "area_percent_of_strongest": 36, "kinetic_energy_and_motion": "O 85%; stretches Ti–O antisymmetrically"}, {"frequency_cm-1": 723, "symmetry": "A′", "area_percent_of_strongest": 22, "kinetic_energy_and_motion": "O 95%; stretches Ti–O symmetrically"}, {"frequency_cm-1": 730, "symmetry": "A″", "area_percent_of_strongest": 7, "kinetic_energy_and_motion": "O 91%; stretches Zr–O"}, {"frequency_cm-1": 774, "symmetry": "A′", "area_percent_of_strongest": "<1", "kinetic_energy_and_motion": "O 98%; stretches Zr–O"}], "optical_modes_by_where_symmetry_allows_them": {"Raman and infrared": "31A′ + 26A″"}, "mean_electronic_permittivity": 5.64}, "ground_state": {"method": "r²SCAN", "program": "dft", "energy_above_hull_meV_per_atom": 31, "magnetic_order": "none"}, "notes_on_the_results": {"notes": ["Its lines under 50 cm⁻¹ aren't counted among the strongest, in the shares or in the efficiencies. They lie close to the laser's own line, and their areas go nearly as the inverse square of an unsure frequency. As calculated, and in percent of the strongest line above 50 cm⁻¹, those areas are 10 at 28, 29 at 37 and 4 at 38 cm⁻¹.", "In the vibration at 146 cm⁻¹, with the largest move of an atom taken as 0.1 Å, the first-order changes of length include −0.02 to +0.02 Å for Zr–O (2.01 to 2.22 Å long, and changing most at 2.22) and −0.04 to +0.08 Å for Pb–O (2.38 to 2.83 Å long, and changing most at 2.46).", "For the three strongest lines above 50 cm⁻¹, the sites with at least 15% of the kinetic energy are: Zr2 (42%) and Pb3 (19%) in the A′ line at 146 cm⁻¹; O2 (69%) in the A′ line at 623 cm⁻¹; O4 (32%), Zr2 (21%) and O1 (17%) in the A′ line at 257 cm⁻¹. An element's sites are numbered in the structure's order.", "Its harmonic spectrum, by frozen waves, has a mode of 41i cm⁻¹ at q = (1/2, 0, 0), so the crystal may distort at 0 K, and all of this is for the undistorted structure."]}, "run_times": {"this_property": ["r²SCAN DFPT Γ-point phonons, permittivity and Born charges with their ground state (20 atoms, 40 k-points, further k-points of its own for the field's response): 7 s on one H100 GPU.", "r²SCAN DFPT Γ-point phonons with their ground state (20 atoms, 150 k-points): 8 s on one H100 GPU.", "r²SCAN DFPT Raman tensors and χ⁽²⁾ with their ground state (20 atoms, 24 k-points, 48-point k-mesh for the density and further k-points of its own for the field's response): 10 s on one H100 GPU.", "Together these used 26 s of an H100."]}}